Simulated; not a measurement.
{"formula": "Ag5BiCl12", "space_group": "P-1", "property": "electric field gradients and quadrupole couplings", "method": {"name": "r²SCAN+rVV10", "program": "dft", "known_error": "In our tests on 74 crystals, none a known magnet or with a U, 83 quadrupole couplings lay typically 10% from the measured ones, but small ones can be far off, and in four salts with nearly degenerate d orbitals Fe's Mössbauer splittings were mostly 1.6 to 3 times too large."}, "notes": ["The gradients are for atoms at rest. Vzz is the tensor's principal value of largest size. A coupling is the size of eQVzz/h, for the isotope's tabulated quadrupole moment Q (Stone, IAEA, INDC(NDS)-0833, 2021, and for Bi arXiv:2503.19488). A site's number counts its element's sites in the structure's order. The gradients are calculated with harder PAW data than usual, which can change the gradients at elements other than Bi by about a tenth.", "Spin–orbit coupling is left out, which can move the gradients at and beside Bi. In our tests it moved some heavy elements' by next to nothing, and Bi's in Bi₂Se₃ by over half.", "The gradients are those of the magnetic state, whose order, uneven filling of the orbitals or slight distortion can give a site a gradient or an asymmetry that the structure's symmetry forbids. Where it makes a site's atoms differ, the largest is given. An NQR line leaves out the hyperfine field of that order, which would split it.", "The remaining notes are on the crystal's structure and ground state.", "Without a U, the gap in r²SCAN+rVV10 of a compound with moments on an open d shell can be several times too narrow.", "r²SCAN+rVV10 can choose the wrong magnetic order, or give one to a crystal that really has none."], "caution": "Some of these results are doubtful; see the notes after them.", "values": {"sites": {"Ag1": {"Vzz_1e21_V_per_m2": -5.96, "asymmetry": 0.61}, "Ag2": {"Vzz_1e21_V_per_m2": -1.33, "asymmetry": 0.94}, "Ag3": {"Vzz_1e21_V_per_m2": -5.01, "asymmetry": 0.74}, "Bi": {"Vzz_1e21_V_per_m2": 12.9, "asymmetry": 0.24, "Vzz_axis": "at 81° to its shortest bond (to Cl)", "isotope": "209Bi", "quadrupole_coupling_size_MHz": 131, "highest_NQR_line_MHz": 21.8}, "Cl1": {"Vzz_1e21_V_per_m2": -13.2, "asymmetry": 0.26, "isotope": "35Cl", "quadrupole_coupling_size_MHz": 26.1, "highest_NQR_line_MHz": 13.2}, "Cl2": {"Vzz_1e21_V_per_m2": -8.43, "asymmetry": 0.41, "isotope": "35Cl", "quadrupole_coupling_size_MHz": 16.6, "highest_NQR_line_MHz": 8.55}, "Cl3": {"Vzz_1e21_V_per_m2": -7.64, "asymmetry": 0.14, "isotope": "35Cl", "quadrupole_coupling_size_MHz": 15.1, "highest_NQR_line_MHz": 7.57}, "Cl4": {"Vzz_1e21_V_per_m2": -13.2, "asymmetry": 0.25, "isotope": "35Cl", "quadrupole_coupling_size_MHz": 26.1, "highest_NQR_line_MHz": 13.2}, "Cl5": {"Vzz_1e21_V_per_m2": -12.4, "asymmetry": 0.75, "isotope": "35Cl", "quadrupole_coupling_size_MHz": 24.6, "highest_NQR_line_MHz": 13.4}, "Cl6": {"Vzz_1e21_V_per_m2": -7.49, "asymmetry": 0.13, "isotope": "35Cl", "quadrupole_coupling_size_MHz": 14.8, "highest_NQR_line_MHz": 7.42}}}, "structure": {"cell": {"a": 6.559, "b": 6.559, "c": 11.717, "alpha": 86.61, "beta": 77.96, "gamma": 65.09}, "sites": [["Ag", "1a", 0, 0, 0], ["Ag", "2i", 0.1748, 0.6735, 0.4994], ["Ag", "2i", 0.3334, 0.3316, 0.9979], ["Bi", "1f", 0.5, 0, 0.5], ["Cl", "2i", -0.0013, 0.2968, 0.1233], ["Cl", "2i", 0.111, 0.3504, 0.6168], ["Cl", "2i", 0.2289, 0.9696, 0.363], ["Cl", "2i", 0.3381, 0.0366, 0.8749], ["Cl", "2i", 0.3265, 0.6283, 0.122], ["Cl", "2i", 0.4219, 0.6838, 0.6377]], "relaxed_in": "r²SCAN+rVV10", "starting_structure": "a calculated one from the Alexandria database"}, "ground_state": {"method": "r²SCAN+rVV10", "program": "dft", "energy_above_hull_meV_per_atom": 34, "magnetic_order": "antiferromagnetic", "kind_of_order_is_decided_in_this_method": false}, "notes_on_the_results": {"notes": ["By Löwdin's projections, Bi's p orbital along the axis of Vzz holds 0.59 electrons, and the two across it 0.62 each on average. These counts move charge from anions to cations, so they compare only between sites with like neighbours, and to about 0.03 electron. In our tests an imbalance of under 0.2 electron followed the gradient poorly.", "Where the asymmetry is near 1, Vzz's sign and axis say little.", "The remaining notes are on the crystal's structure and ground state.", "The magnetic order is undecided, since the lowest states are too close to rank with confidence.", "The ground state's band edges weren't searched for again with spin–orbit coupling, so its gap with that may be too wide."]}, "run_times": {"this_property": ["r²SCAN+rVV10 single point with electric field gradients (36 atoms, 128 k-points, spin-polarised, 800 eV cutoff): 8.7 min on 32 vCPUs (Intel Xeon).", "r²SCAN+rVV10 single point (36 atoms, 128 k-points, spin-polarised): 5.3 min on 16 vCPUs (Intel Xeon).", "Together these used 6.1 vCPU-hours."]}}